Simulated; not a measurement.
{"title": "Infrared bands before and after a step. Later ligand exchange, on amorphous SiO₂ with 4.1 OH per nm²: first HfI₄ binds at O–H and loses I as HI; and in this step the grafted group loses I as HI to another O–H", "sort": "later ligand exchange", "process": "Steps of this sort occur in a precursor's half-cycle of atomic layer deposition. These molecules and this surface are one of many combinations that were calculated for comparison, and need not be a working process.", "equation": "O–H* + O–HfI₃* → (O)₂HfI₂* + HI", "notation": "A star marks what is bound to the surface. The atoms before a grafted atom count the surface's hydrogens that its ligands have taken, and it may be bonded to more.", "surface": "amorphous SiO₂ with 4.1 OH per nm², carrying the product of O–H* + HfI₄ → O–HfI₃* + HI. Its Hf atom is bonded to one O and one OH of the face's own", "molecules": ["HfI₄, hafnium tetraiodide", "HI, hydrogen iodide"], "series": [{"series": "on several surfaces: first HfI₄ binds at X–H and loses I as HI; and in this step the grafted group loses I as HI to another X–H", "what_changes": "the surface", "here": "amorphous SiO₂ with 4.1 OH per nm²"}, {"series": "on amorphous SiO₂ with 4.1 OH per nm²: first MI₄ binds at O–H and loses I as HI; and in this step the grafted group loses I as HI to another O–H", "what_changes": "the central atom M", "here": "Hf"}, {"series": "on amorphous SiO₂ with 4.1 OH per nm²: first HfL₄ binds at O–H and loses L as HL; and in this step the grafted group loses L as HL to another O–H", "what_changes": "the ligand L", "here": "I"}], "method": {"structures": "The slab was cut from a glass that the learned potential PET-MAD-S 1.6 quenched from the melt, and that r²SCAN+rVV10 relaxed to zero stress. Its lower part is held, and the cut bonds there are capped with H or OH. That potential chose which silanols to condense, and annealed the top, and r²SCAN+rVV10 then chose among several forms. This is one patch of 1.5 nm² of one glass, whose sites differ from each other and from other patches'. It has strained small rings, and hollows about 5 Å deep. The first exchange was kept to silanols with another Si's within 3.2 Å, so that a second is in reach. A learned potential (or in a few steps a rule) proposed the step's product, and r²SCAN+rVV10 in our DFT code relaxed it and the surface before the step. Lower forms may exist. The periodic cell is 12.05 by 12.04 Å at 91°, with about 10 Å of vacuum along z. For this record each method relaxed all but the 34 held atoms again, in that same cell, by our quasi-Newton optimiser on VASP's forces, to 0.015 eV/Å unless a doubt says otherwise.", "dft": "Plane-wave PAW DFT in VASP 6.6.1, with a cutoff of 520 eV, the Γ point alone, Gaussian smearing of 0.01 eV, a dipole correction, and no spin unless a note says so. A value is r²SCAN+rVV10's unless it names another method.", "vibrations": "Each method's force constants are from central differences of its forces, at ±0.03 Å, or ±0.015 Å for an H on C, N, O, F or another H. Only the atoms whose positions are listed move: the added and the reacting groups, some other groups whose bond to H the step stretches, shortens or turns, and some of the atoms that hold them. The others are held in place, and atoms that a translation of the slab relates share their constants.", "bands": "A band gathers nearby modes with one assignment, and gives their summed intensity and their mean wavenumber, weighted by the intensities of r²SCAN+rVV10's modes. Another method's modes, and those with every moving H replaced by D, are matched by overlap, and left out where that is poor. Modes under 300 cm⁻¹ aren't given, nor the slab's own, nor most that are dark because like groups move out of phase. A band's coupling is the kinetic energy that the held neighbours would have as free masses, as a share of its own. It's stated from 4%, where the band is less sure, and the band is left out from 8%, or from 30% for a ligand's own motion. Some that are given still lie among the slab's own phonons, and would mix with them.", "assignments": "Our code makes the assignments, by each bond's share of the potential energy and the bends' kinetic energies. Shares are rough for bends, and for bonds in a ring or a bridge, so a name with a share under half is unsure too. “On” lists a group's bonded neighbours, and a dash says nothing of a bond's order. Symmetric and antisymmetric compare a bridge's bonds to like atoms, and otherwise the like bonds of the atom that is named first. A skeletal bend changes the directions of the named atom's bonds to heavy atoms. Its share is scaled down above 1100 cm⁻¹, where such motion is mostly recoil. A group is called hydrogen-bonded if its H points towards a C, N, O or F within 2.2 Å, and weakly so within 2.6 Å. Those limits are 2.3 and 2.9 Å for a heavier chalcogen or halogen, and 1.8 and 2.05 Å for a hydride. A force constant is the Cartesian one between the bond's two atoms, along the bond, and not a valence one.", "intensities": "An intensity is the usual double-harmonic one, per mole of cells, for only the named directions of the field. The normal one is from the slope of the whole cell's dipole, so it includes the slab's screening, and is that for a field in the vacuum. That slope is found from the forces in fields of ±0.1 V/Å in PBEsol, and otherwise from the displacements. The in-plane one sums both directions, from PBEsol's Born charges by perturbation theory, with no dipole correction. These are rough on so few k-points, and what their sum misses zero by is taken off the slab's own heavy atoms. ", "anharmonicity": "“With anharmonicity” is an estimate for stretches of H, which takes each bond as a Morse oscillator whose exponent is from DFT's forces at ±0.06 Å, with one exponent for all of a carbon's H. It's rough for hydrogen-bonded groups."}, "known_errors": ["Against 27 measured bands of groups on oxides and nitrides, mostly as powders or films, r²SCAN+rVV10's wavenumbers (with anharmonicity for stretches of H, and otherwise harmonic) are a median 1.5% off, or 27 cm⁻¹, with 11 too high. 25 are within 6%, and the worst is 9% off. Of 24 differences of 20 cm⁻¹ or more between like bands, 19 have the right sign, and their median error is 60%. 2 more measured bands couldn't be matched with a calculated one. 1 hadn't finished, and couldn't turn the verdict. That missed our marks, which were a median of 2.5%, nine in ten within 6%, four signs in five, and differences to 50%.", "Intensities weren't checked on surfaces. In 21 measured bands of 8 small gases, r²SCAN+rVV10's are a median 18% off, and lie between 0.7 and 1.6 times the measured ones, which are themselves unsure by 10 to 20%.", "On 10 structures, letting one more shell of atoms move moved the bands above 1200 cm⁻¹ by a median of under 0.1% (at most 0.9%), and moved or split the lower ones by a median 0.7% (at most 7.4%). The former's intensities of over 10 km/mol changed by a median of under 1% (at most 87%).", "On 10 structures, a cutoff of 800 eV with finer grids (or on a metal a finer k-mesh and semicore shells) moved the bands above 1200 cm⁻¹ by a median 0.4% (at most 0.9%), and moved or split the lower ones by a median 0.2% (at most 2.1%). The former's intensities of over 10 km/mol changed by a median 3% (at most 25%).", "Wavenumbers are unscaled, and are for this one structure at rest, with its periodic images moving in phase. Overtones, Fermi resonances, line widths, temperature, other conformers and sites, and coupling to groups that are held are all left out."], "before_the_step": {"moving_atoms": "HfSi₃H₃O₄I₃", "modes_given": "10 of 42", "bands": [{"assignment": "O–H stretch of weakly hydrogen-bonded OH on Si", "at": "O99", "modes": 1, "harmonic_per_cm": {"r²SCAN+rVV10": 3652, "rev-vdW-DF2": 3497, "PBEsol": 3410}, "with_anharmonicity_per_cm": 3440, "harmonic_with_D_per_cm": 2660, "bond_Å": {"r²SCAN+rVV10": 0.969, "rev-vdW-DF2": 0.982, "PBEsol": 0.987}, "force_constant_eV_per_Å2": 45.7, "hydrogen_bond": "2.75 Å from H to I"}, {"assignment": "O–H stretch of hydrogen-bonded OH on Si", "at": "O94", "modes": 1, "harmonic_per_cm": {"r²SCAN+rVV10": 3540, "rev-vdW-DF2": 3379, "PBEsol": 3326}, "with_anharmonicity_per_cm": 3304, "harmonic_with_D_per_cm": 2583, "bond_Å": {"r²SCAN+rVV10": 0.974, "rev-vdW-DF2": 0.987, "PBEsol": 0.991}, "force_constant_eV_per_Å2": 43.7, "hydrogen_bond": "1.83 Å from H to O"}, {"assignment": "O–H stretch of hydrogen-bonded OH on Hf and Si", "at": "O96", "modes": 1, "harmonic_per_cm": {"r²SCAN+rVV10": 3431, "rev-vdW-DF2": 3272, "PBEsol": 3275}, "with_anharmonicity_per_cm": 3196, "harmonic_with_D_per_cm": 2498, "bond_Å": {"r²SCAN+rVV10": 0.981, "rev-vdW-DF2": 0.994, "PBEsol": 0.996}, "force_constant_eV_per_Å2": 40.3, "hydrogen_bond": "1.90 Å from H to O"}, {"assignment": "bend of OH on Hf and Si", "at": "O96", "modes": 1, "harmonic_per_cm": {"r²SCAN+rVV10": 1226, "rev-vdW-DF2": 1209, "PBEsol": 1166}}, {"assignment": "Si–O stretch of O on Hf and Si", "at": "O97", "share_percent": 60, "mixed_with": "Hf–O stretch of O on Hf and Si (20%)", "modes": 1, "harmonic_per_cm": {"r²SCAN+rVV10": 1067, "rev-vdW-DF2": 1035, "PBEsol": 1053}, "harmonic_with_D_per_cm": 1067, "bond_Å": {"r²SCAN+rVV10": 1.594, "rev-vdW-DF2": 1.605, "PBEsol": 1.601}, "force_constant_eV_per_Å2": 27.7}, {"assignment": "Si–O stretch of OH on Si", "at": "O94", "share_percent": 70, "modes": 1, "harmonic_per_cm": {"r²SCAN+rVV10": 1046, "rev-vdW-DF2": 1026, "PBEsol": 1035}, "harmonic_with_D_per_cm": 1015, "bond_Å": {"r²SCAN+rVV10": 1.591, "rev-vdW-DF2": 1.604, "PBEsol": 1.599}, "force_constant_eV_per_Å2": 32.4}, {"assignment": "Si–O stretch of OH on Si", "at": "O99", "share_percent": 66, "mixed_with": "motion of the slab's own bonds (21%)", "modes": 1, "harmonic_per_cm": {"r²SCAN+rVV10": 980, "rev-vdW-DF2": 956, "PBEsol": 965}, "harmonic_with_D_per_cm": 957, "bond_Å": {"r²SCAN+rVV10": 1.615, "rev-vdW-DF2": 1.629, "PBEsol": 1.623}, "force_constant_eV_per_Å2": 28.7}, {"assignment": "bend of OH on Si", "at": "O94 O99", "share_percent": 58, "mixed_with": "Si–O stretch of OH on Si (22%)", "modes": 2, "harmonic_per_cm": {"r²SCAN+rVV10": 910, "rev-vdW-DF2": 903, "PBEsol": 911}, "range_per_cm": [903, 927], "by_field_per_cm": {"normal": 924, "in_plane": 909}}, {"assignment": "Si–O stretch of OH on Hf and Si", "at": "O96", "modes": 1, "harmonic_per_cm": {"r²SCAN+rVV10": 865, "rev-vdW-DF2": 844, "PBEsol": 841}, "bond_Å": {"r²SCAN+rVV10": 1.659, "rev-vdW-DF2": 1.669, "PBEsol": 1.67}, "force_constant_eV_per_Å2": 20.7}], "strongest_left_out_for_their_coupling": ["torsion of OH on Si", "Hf–O stretch of OH on Hf and Si", "skeletal bend at Hf on three I and two O"], "agreement": "rev-vdW-DF2's wavenumbers lie a mean 2.8% below r²SCAN+rVV10's, and it agrees on the order of 13 of 13 pairs of bands 20 to 200 cm⁻¹ apart. PBEsol's wavenumbers lie a mean 3.2% below r²SCAN+rVV10's, and it agrees on the order of 13 of 13 pairs of bands 20 to 200 cm⁻¹ apart.", "positions_Å": "Si72 8.17 6.46 13.43; Si74 7.47 1.73 13.65; Si79 11.23 6.47 13.63; O94 7.14 7.48 14.09; H95 7.16 8.44 13.96; O96 7.88 4.97 14.11; O97 7.45 2.59 14.99; H98 7.67 4.33 13.41; O99 11.43 5.14 14.54; H100 10.98 5.15 15.40; Hf101 6.99 4.15 16.04; I102 8.96 5.73 17.17; I103 4.60 5.12 15.26; I104 6.30 2.84 18.31"}, "after_the_step": {"moving_atoms": "HfSi₃H₂O₄I₂", "modes_given": "8 of 36", "bands": [{"assignment": "O–H stretch of OH on Si", "at": "O99", "modes": 1, "harmonic_per_cm": {"r²SCAN+rVV10": 3797, "rev-vdW-DF2": 3653, "PBEsol": 3684}, "with_anharmonicity_per_cm": 3604, "harmonic_with_D_per_cm": 2765, "bond_Å": {"r²SCAN+rVV10": 0.962, "rev-vdW-DF2": 0.973, "PBEsol": 0.973}, "force_constant_eV_per_Å2": 49.6}, {"assignment": "O–H stretch of hydrogen-bonded OH on Si", "at": "O94", "modes": 1, "harmonic_per_cm": {"r²SCAN+rVV10": 3566, "rev-vdW-DF2": 3401, "PBEsol": 3346}, "with_anharmonicity_per_cm": 3338, "harmonic_with_D_per_cm": 2601, "normal_intensity_km_per_mol": {"r²SCAN+rVV10": 1.3, "rev-vdW-DF2": 1.2, "PBEsol": 2.9}, "bond_Å": {"r²SCAN+rVV10": 0.972, "rev-vdW-DF2": 0.985, "PBEsol": 0.989}, "force_constant_eV_per_Å2": 44.1, "hydrogen_bond": "1.80 Å from H to O"}, {"assignment": "Si–O stretch of O on Hf and Si", "at": "O96 O97", "share_percent": 51, "mixed_with": "symmetric Hf–O stretch of O on Hf and Si (24%)", "modes": 1, "harmonic_per_cm": {"r²SCAN+rVV10": 1067, "rev-vdW-DF2": 1032, "PBEsol": 1053}, "harmonic_with_D_per_cm": 1064, "bond_Å": {"r²SCAN+rVV10": 1.619, "rev-vdW-DF2": 1.632, "PBEsol": 1.63}, "force_constant_eV_per_Å2": 23.7}, {"assignment": "Si–O stretch of OH on Si", "at": "O94", "share_percent": 45, "mixed_with": "Si–O stretch of O on Hf and Si (20%)", "modes": 1, "harmonic_per_cm": {"r²SCAN+rVV10": 1023, "rev-vdW-DF2": 1000, "PBEsol": 1013}, "bond_Å": {"r²SCAN+rVV10": 1.605, "rev-vdW-DF2": 1.616, "PBEsol": 1.607}, "force_constant_eV_per_Å2": 29.7}, {"assignment": "Si–O stretch of O on Hf and Si", "at": "O96 O97", "share_percent": 51, "mixed_with": "antisymmetric Hf–O stretch of O on Hf and Si (20%); Si–O stretch of OH on Si (18%)", "modes": 1, "harmonic_per_cm": {"r²SCAN+rVV10": 983, "rev-vdW-DF2": 950, "PBEsol": 963}, "normal_intensity_km_per_mol": {"r²SCAN+rVV10": 0.3, "rev-vdW-DF2": 0.1, "PBEsol": 7.9}, "bond_Å": {"r²SCAN+rVV10": 1.616, "rev-vdW-DF2": 1.629, "PBEsol": 1.626}, "force_constant_eV_per_Å2": 24.4}, {"assignment": "Si–O stretch of OH on Si", "at": "O99", "share_percent": 63, "mixed_with": "motion of the slab's own bonds (17%)", "modes": 1, "harmonic_per_cm": {"r²SCAN+rVV10": 952, "rev-vdW-DF2": 923, "PBEsol": 930}, "harmonic_with_D_per_cm": 929, "normal_intensity_km_per_mol": {"r²SCAN+rVV10": 0.9, "rev-vdW-DF2": 0.1, "PBEsol": 0.0}, "bond_Å": {"r²SCAN+rVV10": 1.622, "rev-vdW-DF2": 1.636, "PBEsol": 1.632}, "force_constant_eV_per_Å2": 27.6}, {"assignment": "bend of OH on Si", "at": "O94 O99", "share_percent": 60, "mixed_with": "Si–O stretch of OH on Si (26%)", "coupling_percent": 7, "modes": 2, "harmonic_per_cm": {"r²SCAN+rVV10": 887, "rev-vdW-DF2": 873, "PBEsol": 857}, "range_per_cm": [866, 894], "by_field_per_cm": {"normal": 866, "in_plane": 887}}], "strongest_left_out_for_their_coupling": ["skeletal bend at Hf on two I and two O", "torsion of OH on Si", "Hf–O stretch of O on Hf and Si"], "agreement": "rev-vdW-DF2's wavenumbers lie a mean 3.1% below r²SCAN+rVV10's, and it agrees on the order of 10 of 10 pairs of bands 20 to 200 cm⁻¹ apart. PBEsol's wavenumbers lie a mean 2.7% below r²SCAN+rVV10's, and it agrees on the order of 10 of 10 pairs of bands 20 to 200 cm⁻¹ apart.", "positions_Å": "Si72 8.43 6.59 13.43; Si74 7.38 1.93 13.58; Si79 11.46 6.19 13.66; O94 8.52 8.20 13.49; H95 7.76 8.80 13.50; O96 7.33 5.97 14.44; O97 7.27 2.94 14.83; O99 12.14 4.98 14.49; H100 13.05 5.08 14.78; Hf101 6.38 4.57 15.30; I102 6.40 4.92 17.97; I104 3.90 4.44 14.23"}, "difference_spectrum": {"about": "r²SCAN+rVV10's harmonic spectrum of the moving groups alone, after the step less before, for a field along the normal, with Gaussian lines 20 cm⁻¹ wide at half height. These are its largest peaks above 1130 cm⁻¹ that come from the bands given, each as the km/mol of one line of the same height. A band that only shifts makes a loss beside a gain, though one of the two can be too low or too weak to be listed. Gases aren't included. Nor are any groups that were held, whose intensities can change by as much or more, as an adsorbate screens or turns them.", "peaks": [{"per_cm": 3797, "mostly": "O–H stretch of OH on Si"}, {"per_cm": 3652, "mostly": "O–H stretch of weakly hydrogen-bonded OH on Si"}, {"per_cm": 3568, "gain": 1.2, "mostly": "O–H stretch of hydrogen-bonded OH on Si"}, {"per_cm": 3540, "mostly": "O–H stretch of hydrogen-bonded OH on Si"}, {"per_cm": 3431, "mostly": "O–H stretch of hydrogen-bonded OH on Hf and Si"}, {"per_cm": 1226, "mostly": "bend of OH on Hf and Si"}], "held_groups": "By PBEsol's forces in fields of ±0.1 V/Å, and with each bond as a local mode, the held bonds' stretches' summed normal intensity goes from 19 to 16 km/mol for 2 O–H."}, "run_times": ["r²SCAN+rVV10 relaxation in VASP, after a rough warm-up in PBEsol, 2 runs (102 to 104 atoms): 941 to 1,752 s each on 32 vCPUs (AMD EPYC).", "r²SCAN+rVV10 force constants and dipole derivatives by finite differences in VASP, after a rough warm-up in PBEsol, 12 runs (102 to 104 atoms): 994 to 5,493 s each on 32 vCPUs (AMD EPYC, Intel Xeon).", "rev-vdW-DF2 relaxation in VASP, after a rough warm-up in PBEsol, 2 runs (102 to 104 atoms): 1,307 to 1,698 s each on 16 vCPUs (AMD EPYC).", "rev-vdW-DF2 force constants and dipole derivatives by finite differences in VASP, after a rough warm-up in PBEsol, 11 runs (102 to 104 atoms): 1,013 to 7,753 s each on 16 vCPUs (AMD EPYC).", "PBEsol relaxation in VASP, after a rough warm-up in PBEsol, 2 runs (102 to 104 atoms): 1,109 to 2,351 s each on 16 vCPUs (AMD EPYC, Intel Xeon).", "PBEsol force constants and dipole derivatives by finite differences in VASP, after a rough warm-up in PBEsol, 11 runs (102 to 104 atoms): 522 to 3,759 s each on 16 vCPUs (AMD EPYC, Intel Xeon).", "PBEsol Born charges by perturbation theory in VASP, after a rough warm-up in PBEsol, 2 runs (102 to 104 atoms): 2,244 to 8,934 s each on 16 vCPUs (Intel Xeon).", "PBEsol forces in two fields along the normal in VASP, after a rough warm-up in PBEsol, 2 runs (102 to 104 atoms): 316 to 355 s each on 16 vCPUs (AMD EPYC, Intel Xeon)."]}